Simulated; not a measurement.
{"formula": "C2H3ClCuN", "space_group": "Pnma", "property": "Bader charges", "method": {"name": "r²SCAN+rVV10, with Bader's analysis of the density", "program": "our DFT code", "known_error": "In our tests on over 100 crystals, our DFT code's and VASP's mean charges of an element differed by 0.01 e in the median, and by about 0.3 e at most, in perchlorates, where our DFT code's match a calculation with all the electrons."}, "notes": ["Sites are numbered by element in the order of the structure's list, and are given only where an element's atoms differ by 0.05 e or more.", "A Bader charge is not an oxidation state: in a salt it's usually smaller, and in an alloy it also counts how the atoms share the space.", "Our own script averages the atoms' charges, and gives any maximum of the density on a bond between two like atoms of a non-metal or metalloid to those atoms.", "The remaining notes are on the crystal's structure and ground state.", "r²SCAN binds monovalent Cu in halides too weakly against divalent Cu and the metal, by 0.3 to 0.5 eV for each Cu atom in our tests against measurement. So it makes the real CuCl, CuBr and CuI unstable, and halides with less Cu too stable.", "r²SCAN+rVV10 puts Cu's and Ag's filled d levels too high, so such a compound's gap is typically 0.6 to 1.1 eV too narrow, and can close."], "structure": {"cell": {"a": 8.479, "b": 3.805, "c": 11.948}, "sites": [["Cu", "4c", 0.1189, 0.25, 0.0618], ["C", "4c", 0.1307, 0.25, 0.3564], ["C", "4c", 0.4653, 0.25, 0.1171], ["N", "4c", 0.3329, 0.25, 0.094], ["H", "4c", 0.2009, 0.25, 0.4331], ["H", "8d", 0.1606, 0.0195, 0.3067], ["Cl", "4c", 0.0231, 0.25, 0.874]], "relaxed_in": "r²SCAN+rVV10", "starting_structure": "a measured one from the Crystallography Open Database"}, "values": {"mean_charges_e": {"Cu": 0.73, "C": 0.51, "N": -1.4, "H": 0.11, "Cl": -0.67}, "charges_of_unlike_sites_e": {"C1": 0.08, "C2": 0.95}, "mean_basin_volumes_Å3": {"Cu": 13.5, "C": 10.1, "N": 19.5, "H": 5.3, "Cl": 27.2}}, "ground_state": {"method": "r²SCAN+rVV10", "program": "our DFT code", "energy_above_hull_meV_per_atom": 254, "magnetic_order": "none"}, "notes_on_the_results": {"notes": ["The remaining notes are on the crystal's structure and ground state.", "Its volume ends 8% smaller than in the measured structure from which it began. The calculation leaves out thermal and zero-point expansion."]}, "run_times": {"this_property": ["Our DFT code, r²SCAN+rVV10 single point with Bader charges (32 atoms, 120 k-points): 26 s on 16 vCPUs (AMD EPYC)."]}}